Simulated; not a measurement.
{"formula": "Hg2SnS", "space_group": "P2_1/m", "property": "orbital make-up of the electronic states", "method": {"name": "r²SCAN+rVV10, with Löwdin's projections of the states", "program": "our DFT code", "known_error": "In our tests on 61 crystals, our DFT code and VASP agreed within 0.05 eV on a centre and 1 point on a share nine times in ten, but another choice of orbitals often changes a share by 10 to 60% of itself, and typically moves a centre by 0.1 eV, or by 0.3 for an early metal's d and 0.7 for a metal's p."}, "notes": ["Our DFT code projects the states on free atoms' orbitals, made orthogonal by Löwdin's method, and our own script averages over energy, so counts and shares are approximate.", "A shell's centre is the mean energy of the middle 80% of its filled states, over all its element's atoms, and its marks are the means around their 10% and 90% points. Its count includes its share of the bonds, so a formally empty shell has one too.", "Energies are from the Fermi level, and states are counted down to −17 eV. A shell may have gaps between its marks, so its centre is a mean and needn't be a level. Weight in a distant band can pull a mark far out, and the centre too.", "Densities of states are of both spins, and are converged to about 5%, except beside narrow peaks and in dips. Those at the Fermi level are averaged over about 0.1 eV, so beside a steep edge they take in its tail.", "These states are calculated without spin–orbit coupling, which would split Hg 5d and Sn 5p."], "caution": "Some of these results are doubtful; see the notes after them.", "structure": {"cell": {"a": 4.249, "b": 4.044, "c": 12.113, "beta": 101.66}, "sites": [["Hg", "2e", -0.015, 0.25, 0.1025], ["Hg", "2e", 0.4878, 0.25, 0.8529], ["Sn", "2e", 0.8891, 0.25, 0.624], ["S", "2e", 0.704, 0.25, 0.405]], "relaxed_in": "r²SCAN+rVV10", "starting_structure": "a calculated one from the Alexandria database"}, "values": {"filled_shells": {"Hg 5d": {"electrons_per_atom": 10.0, "centre_eV": -7.23, "lower_mark_eV": -8.1, "upper_mark_eV": -6.4}, "Sn 5s": {"electrons_per_atom": 1.8, "centre_eV": -6.3, "lower_mark_eV": -10.0, "upper_mark_eV": -1.5}, "Sn 5p": {"electrons_per_atom": 1.9, "centre_eV": null, "lower_mark_eV": null, "upper_mark_eV": -1.6}, "S 3p": {"electrons_per_atom": 4.6, "centre_eV": -3.67, "lower_mark_eV": -7.0, "upper_mark_eV": -1.6}}, "states_at_the_fermi_level_per_eV_per_atom": 0.13, "mean_states_per_eV_per_atom_in_ranges_from_the_fermi_level": {"−1.5 to 0 eV": 0.26, "−0.3 to 0 eV": 0.12, "0 to 0.3 eV": 0.14, "0 to 1.5 eV": 0.31}, "shares_at_the_fermi_level_percent": {"Sn 5p": 9, "S 3p": 7, "Sn 5s": 3, "Hg 5d": 1, "the rest": 79}, "states_at_the_fermi_level_per_eV_per_atom_of_its_element": {"Hg 5d": 0.003, "Sn 5s": 0.015, "Sn 5p": 0.046, "S 3p": 0.037}}, "ground_state": {"method": "r²SCAN+rVV10", "program": "our DFT code", "energy_above_hull_meV_per_atom": 46, "magnetic_order": "none"}, "notes_on_the_results": {"notes": ["Part of Sn 5p lies far down, among the s bands, which pull its lower mark down to −12.7 eV, and can pull its centre too, which comes out at −4.73 eV, so neither is given as a value.", "Within 1.5 eV of the Fermi level the density of states, per eV and atom and averaged over about 0.1 eV, is highest (0.62) at −1.35 eV. Within 1.5 eV of the Fermi level it is lowest (0.11) at −0.35 eV.", "The rest of the states lies in shells that aren't named, such as most elements' outer s, or in no orbital, as between the atoms. At the Fermi level it is so large that the named shells are a poor description. Most metals' empty p shells aren't projected on, so their neighbours' counts and shares take in part of that weight.", "The remaining notes are on the crystal's structure and ground state.", "The crystal's relaxation moved far from the starting structure."]}, "run_times": {"this_property": ["Our DFT code, r²SCAN+rVV10 single point with density of states (8 atoms, 243 k-points, 1,536-point k-mesh for the density of states): 46 s on 16 vCPUs (Intel Xeon)."]}}